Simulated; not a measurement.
{"formula": "PdSc2NpO8", "space_group": "Cmmm", "property": "band gap", "method": {"name": "HSE06, without phonons or spin–orbit coupling", "program": "dft", "known_error": "We have no test on such magnets, and in our tests on four magnetic dioxides of actinides HSE06 missed the measured gap by 0.3 eV on average."}, "notes": ["Whether the gap is direct is judged in the zone of the magnetic cell, which is twice as large as the crystal's primitive cell and folds its bands.", "Spin–orbit coupling, which is left out, splits a partly filled f shell, and may change this gap markedly.", "The remaining notes are on the crystal's structure and ground state.", "A partly filled 5f shell has several states in r²SCAN, and a calculation can end in one that is up to 0.1 eV per atom above the lowest, with another gap and another ranking of the magnetic orders.", "The ground state's moments on neptunium are the spins alone, without the orbital moments that spin–orbit coupling brings. The real moments on neptunium, and their order, may be quite different, or they may vanish.", "r²SCAN puts the filled 5f levels of neptunium too high and the empty ones too low, so the real gap may be much wider than r²SCAN's, as it was by 1.5 to 2 eV in our tests of three dioxides.", "r²SCAN can choose the wrong magnetic order, or give one to a crystal that really has none."], "structure": {"cell": {"a": 6.677, "b": 6.937, "c": 6.35}, "sites": [["Pd", "2a", 0, 0, 0], ["Sc", "4l", 0, 0.5, 0.2358], ["Np", "2d", 0, 0, 0.5], ["O", "4g", 0.2975, 0, 0], ["O", "4h", 0.3023, 0, 0.5], ["O", "8n", 0, 0.1892, 0.2438]], "relaxed_in": "r²SCAN", "starting_structure": "a calculated one from the Alexandria database"}, "values": {"band_gap_eV": 2.19, "gap_type": "indirect", "least_direct_gap_eV": 2.34, "band_gap_with_spin_orbit_eV": null}, "ground_state": {"method": "r²SCAN", "program": "dft", "energy_above_hull_meV_per_atom": 62, "band_gap_eV": 0.96, "band_gap_with_spin_orbit_eV": 1.02, "magnetic_order": "antiferromagnetic"}, "notes_on_the_results": {"notes": ["HSE06 with spin–orbit coupling isn't set up here for magnets. The change that the coupling makes in r²SCAN would leave a gap of 2.24 eV, but what it does to this partly filled shell there needn't hold in HSE06."]}, "run_times": {"this_property": ["HSE06 single point with band energies, 2 runs (24 atoms, 30 k-points, bands at 6 k-points, spin-polarised): 7.0 to 11 min each on 16 vCPUs (Intel Xeon).", "PBEsol+U single point, 2 runs (24 atoms, 12 k-points, spin-polarised): 27 to 37 s each on 4 vCPUs (Intel Xeon).", "PBEsol+U search for the lowest filling of the orbitals (24 atoms, 12 k-points, spin-polarised, light settings): 91 s on 4 vCPUs (Intel Xeon).", "Together these used 5.0 vCPU-hours."]}}